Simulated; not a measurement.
{"material": "amorphous SiO₂/largely crystalline HfO₂ with an oxide layer of 75% Sn and 25% Lu", "family": "dipole layers between amorphous silica and largely crystalline hafnia", "design": {"dopant": "Lu", "codopant": "Sn", "share": 75}, "added_cations_1e14_per_cm2": {"Lu": 1.81, "Sn": 5.44}, "method": "Learned potentials made this structure. NEP89 quenched the two films, and PET-MAD relaxed them, and then, with every mass set to 25 u, melted the middle of the stack at 5000 K, held it at 3200 K for 4.5 ps, cooled it to 1400 K in 9 ps and then to 100 K, and relaxed it. r²SCAN at 500 eV (PAW, Γ point, dipole correction) then relaxed it for up to 12 steps, towards 0.12 eV/Å. Atoms tagged 0 stayed where the potentials put them, and those tagged 2 moved as one body. The undoped stacks' and crystalline oxides' values were calculated beforehand in the DFT code, with the same PAW files. A threshold shift is the vacuum step of a blank, which is the same stack with a layer of HfO₂, less this stack's.", "check_against_measurements": "This method missed its check: for six elements, differences between mean shifts were 0.32 V off, where 0.25 was allowed and predicting no change gives 0.44. That supports a large change's direction, and not its size. The other quantities are unchecked. No measured shift was compared for Lu. No measured shift was compared for Sn.", "limits": "There is no silicon channel, gate metal or fixed charge, and the layer was put at the interface by hand. The potentials have no explicit long-range electrostatics. PET-MAD's energies favour large dipoles more than r²SCAN's do, so it probably exaggerates differences between layers. The slab's free faces can set its gap. The melt's height is fixed by an assumed volume for each oxide, which the added thickness mostly repeats.", "note": "This is one small glass. Its step scatters from glass to glass by 0.6 to 1.2 V, depending on the layer, so only the mean of many is a prediction. A state's shares are as the DFT code divides it among the atoms, and another division would give other shares.", "zero_of_the_shifts": "The blank only adds HfO₂ to HfO₂, which should shift nothing, yet its vacuum step lies 0.26 ± 0.05 V from that of the stack with no layer, for an unknown cause. So the zero of these shifts is unsure by about that much, and those from the blank were mostly more negative than the measured ones. This layer's mean shift is negative from the blank and positive from the stack with no layer, so the calculation doesn't show which way it moves a threshold.", "threshold_shift_of_all_cells_V": {"mean": -0.09, "standard_error": 0.071, "cells": 122, "mean_from_the_stack_with_no_layer": 0.162}, "r2SCAN": {"vacuum_step_hafnia_less_silica_eV": -0.994, "slab_gap_eV": 2.88, "highest_filled_state_shares": {"Si": 0.0, "O": 0.96, "Hf": 0.04, "Sn": 0.0, "Lu": 0.0}, "lowest_empty_state_shares": {"Si": 0.04, "O": 0.6, "Hf": 0.03, "Sn": 0.32, "Lu": 0.01}, "threshold_shift_V": -0.399, "largest_force_left_eV_per_angstrom": 0.086, "dopants": {"Lu": {"effective_coordination_number": 4.1, "oxygen_bond_angstrom": 2.122, "share_of_its_oxygens_on_Si": 0.56, "share_of_its_oxygens_on_Hf": 0.44}, "Sn": {"effective_coordination_number": 5.02, "oxygen_bond_angstrom": 2.043, "share_of_its_oxygens_on_Si": 0.42, "share_of_its_oxygens_on_Hf": 0.42}}, "Si_O_Si_bridges": 39, "oxygens_on_one_Si": 18, "O_O_bonds": 0}, "structure_from_the_learned_potentials": {"cell_angstrom": [10.5, 10.5, 29.0], "elements": "Si O O O O O O O O O Si Si O Si O O O O O Si O O Si Si Si O O Si O O O O O Si Si Si Si O O O Si O Si O O Si O Si O O O O O O O Si Si O O Si O Si Si O O Si O O O O O Si Hf Hf O Hf Hf O O O Hf O Hf O O O O O O O O O O O Hf Hf O O O O O O O O O O O Hf O O O Hf O Hf Hf O Hf O O Hf O Hf Hf O O Hf O O Hf O O Hf Hf O Hf O O O Hf O Hf O O Hf Sn O O O O O Lu O Sn O O O O O O Sn Sn Sn O O Sn O Lu", "tags": "01001000000011111010000110011010001111010101011010101011001001100001111011121212221222222221112211222112122112121211121212221112211121211112122111111111111111111111111", "positions_angstrom": [[1.001, 0.464, 6.229], [3.156, 8.328, 11.622], [0.733, 9.462, 5.603], [10.414, 1.648, 5.888], [9.839, 4.768, 13.724], [9.079, 9.995, 8.566], [3.467, 5.588, 7.442], [7.79, 6.24, 5.241], [2.524, 7.428, 5.616], [0.857, 7.606, 7.554], [3.625, 1.691, 6.693], [9.263, 5.832, 5.824], [6.082, 2.282, 12.749], [3.789, 9.827, 11.509], [1.352, 9.127, 13.996], [5.951, 4.389, 11.065], [5.726, 5.92, 13.583], [1.061, 4.887, 7.791], [2.405, 0.237, 11.56], [0.24, 6.236, 8.184], [2.949, 3.075, 7.18], [9.174, 3.035, 7.921], [0.988, 7.881, 5.952], [6.792, 5.627, 10.423], [2.839, 4.45, 11.35], [4.939, 6.402, 5.293], [7.831, 2.153, 5.863], [9.246, 1.744, 10.926], [10.44, 6.441, 9.754], [4.55, 7.909, 7.373], [5.156, 1.983, 10.119], [6.599, 3.22, 7.921], [0.977, 0.293, 7.835], [2.572, 4.368, 8.054], [5.295, 2.931, 11.436], [0.033, 10.456, 9.113], [0.158, 3.708, 12.776], [7.732, 8.897, 10.368], [10.41, 6.859, 5.231], [4.767, 10.293, 12.702], [3.802, 6.824, 6.408], [7.963, 2.264, 10.063], [9.294, 2.764, 6.297], [7.882, 4.876, 9.476], [5.089, 1.95, 6.025], [4.116, 5.944, 13.671], [2.842, 4.386, 9.689], [7.906, 3.385, 8.898], [9.454, 3.076, 11.881], [3.947, 0.714, 7.926], [1.388, 3.564, 15.782], [9.305, 6.053, 7.448], [10.466, 1.347, 9.953], [6.349, 5.993, 7.403], [1.289, 4.305, 11.818], [1.664, 2.18, 14.915], [7.565, 9.588, 8.897], [6.233, 4.165, 5.466], [0.305, 9.221, 10.197], [6.339, 5.727, 5.796], [6.504, 0.295, 8.671], [5.006, 0.66, 9.183], [0.266, 0.027, 16.792], [2.498, 0.951, 5.781], [7.126, 8.416, 7.878], [6.422, 2.822, 6.334], [9.533, 4.225, 5.572], [7.814, 6.356, 11.518], [5.906, 6.78, 9.669], [8.906, 0.595, 11.972], [4.557, 9.914, 10.084], [5.906, 7.376, 8.108], [8.387, 0.13, 19.165], [8.676, 4.02, 19.472], [4.545, 10.111, 15.609], [8.608, 7.179, 23.34], [4.92, 8.416, 19.654], [1.605, 8.433, 21.756], [3.303, 9.783, 20.174], [1.608, 0.458, 21.95], [3.357, 9.845, 22.239], [5.107, 8.433, 21.758], [5.108, 3.438, 19.474], [10.36, 6.029, 23.763], [3.357, 3.222, 23.71], [8.608, 5.706, 21.954], [10.357, 8.469, 23.712], [5.106, 3.183, 21.754], [6.853, 3.221, 23.71], [6.857, 8.472, 23.715], [3.359, 0.782, 23.764], [9.352, 3.692, 17.558], [3.434, 4.525, 20.066], [5.309, 1.518, 19.203], [3.358, 4.594, 22.239], [10.357, 9.844, 22.242], [7.052, 0.31, 17.395], [8.083, 2.094, 19.137], [10.358, 3.221, 23.708], [6.856, 0.782, 23.769], [1.608, 3.184, 21.754], [6.892, 9.573, 20.09], [1.119, 0.97, 15.821], [3.358, 6.031, 23.766], [0.304, 7.24, 19.556], [8.606, 8.433, 21.758], [5.109, 0.458, 21.95], [4.963, 1.002, 14.219], [8.434, 5.943, 18.694], [5.106, 5.708, 21.951], [3.96, 2.969, 17.616], [6.857, 9.844, 22.244], [8.755, 2.72, 15.255], [1.609, 7.178, 23.338], [4.946, 0.898, 17.374], [10.485, 4.594, 20.122], [4.494, 8.116, 16.124], [8.606, 0.457, 21.955], [10.322, 7.743, 12.385], [5.108, 1.929, 23.338], [4.661, 6.046, 16.891], [8.607, 1.93, 23.339], [5.107, 7.179, 23.34], [6.856, 6.032, 23.764], [7.989, 5.432, 15.825], [7.771, 2.346, 16.959], [3.731, 7.324, 14.496], [10.358, 0.782, 23.764], [1.608, 1.931, 23.337], [8.426, 7.955, 14.447], [10.099, 9.744, 20.058], [1.597, 8.917, 19.567], [6.856, 4.595, 22.239], [7.177, 0.1, 14.574], [10.358, 4.595, 22.238], [6.573, 3.921, 17.791], [6.781, 4.395, 20.204], [6.168, 7.057, 19.013], [8.834, 7.643, 19.631], [1.61, 5.709, 21.947], [6.712, 5.927, 17.385], [3.353, 8.472, 23.709], [8.606, 3.183, 21.755], [1.761, 5.637, 19.547], [10.437, 7.921, 14.569], [0.732, 2.416, 13.598], [9.58, 0.838, 17.54], [6.435, 7.836, 16.204], [8.525, 8.753, 18.049], [9.871, 9.511, 15.832], [8.044, 1.647, 13.54], [3.553, 4.704, 14.582], [9.93, 4.567, 15.827], [2.988, 7.354, 19.446], [1.911, 5.271, 17.702], [3.22, 1.894, 14.612], [0.285, 6.397, 15.738], [4.58, 9.327, 17.902], [1.276, 9.708, 17.757], [1.36, 9.082, 12.007], [7.813, 9.301, 15.982], [3.248, 4.492, 16.499], [3.429, 5.722, 12.179], [5.892, 1.994, 15.927], [9.245, 7.679, 10.718], [3.754, 3.2, 11.857], [7.718, 6.082, 13.769]]}, "structure_after_r2SCAN": {"cell_angstrom": [10.5, 10.5, 29.0], "elements": "Si O O O O O O O O O Si Si O Si O O O O O Si O O Si Si Si O O Si O O O O O Si Si Si Si O O O Si O Si O O Si O Si O O O O O O O Si Si O O Si O Si Si O O Si O O O O O Si Hf Hf O Hf Hf O O O Hf O Hf O O O O O O O O O O O Hf Hf O O O O O O O O O O O Hf O O O Hf O Hf Hf O Hf O O Hf O Hf Hf O O Hf O O Hf O O Hf Hf O Hf O O O Hf O Hf O O Hf Sn O O O O O Lu O Sn O O O O O O Sn Sn Sn O O Sn O Lu", "tags": "01001000000011111010000110011010001111010101011010101011001001100001111011121212221222222221112211222112122112121211121212221112211121211112122111111111111111111111111", "positions_angstrom": [[1.001, 0.464, 6.229], [3.048, 8.445, 11.696], [0.733, 9.462, 5.603], [10.414, 1.648, 5.888], [9.603, 4.902, 13.619], [9.079, 9.995, 8.566], [3.467, 5.588, 7.442], [7.79, 6.24, 5.241], [2.524, 7.428, 5.616], [0.857, 7.606, 7.554], [3.625, 1.691, 6.693], [9.263, 5.832, 5.824], [5.964, 2.396, 12.709], [3.718, 9.919, 11.5], [1.088, 9.378, 13.998], [5.869, 4.442, 11.012], [5.464, 6.127, 13.484], [1.061, 4.887, 7.791], [2.342, 0.346, 11.477], [0.24, 6.236, 8.184], [2.949, 3.075, 7.18], [9.174, 3.035, 7.921], [0.988, 7.881, 5.952], [6.765, 5.642, 10.391], [2.7, 4.465, 11.33], [4.939, 6.402, 5.293], [7.831, 2.153, 5.863], [9.205, 1.773, 10.889], [10.431, 6.446, 9.755], [4.55, 7.909, 7.373], [5.098, 2.014, 10.089], [6.599, 3.22, 7.921], [0.977, 0.293, 7.835], [2.572, 4.368, 8.054], [5.198, 2.997, 11.379], [0.025, 10.479, 9.108], [-0.07, 3.82, 12.716], [7.726, 8.91, 10.372], [10.41, 6.859, 5.231], [4.658, 10.441, 12.69], [3.802, 6.824, 6.408], [7.908, 2.213, 10.007], [9.294, 2.764, 6.297], [7.872, 4.871, 9.482], [5.089, 1.95, 6.025], [3.86, 6.087, 13.591], [2.781, 4.376, 9.683], [7.906, 3.385, 8.898], [9.304, 3.185, 11.735], [3.947, 0.714, 7.926], [1.065, 3.807, 15.607], [9.305, 6.053, 7.448], [10.439, 1.377, 9.932], [6.349, 5.993, 7.403], [1.162, 4.3, 11.816], [1.333, 2.357, 14.861], [7.565, 9.588, 8.897], [6.233, 4.165, 5.466], [0.295, 9.247, 10.189], [6.339, 5.727, 5.796], [6.504, 0.295, 8.671], [5.002, 0.662, 9.182], [-0.154, 0.261, 16.7], [2.498, 0.951, 5.781], [7.126, 8.416, 7.878], [6.422, 2.822, 6.334], [9.533, 4.225, 5.572], [7.774, 6.386, 11.473], [5.879, 6.798, 9.656], [8.903, 0.644, 11.964], [4.537, 9.932, 10.099], [5.906, 7.376, 8.108], [7.933, 0.381, 19.057], [8.134, 4.238, 19.312], [4.213, 10.316, 15.486], [8.059, 7.396, 23.184], [4.251, 8.448, 19.517], [1.055, 8.651, 21.6], [2.783, 9.91, 20.01], [1.058, 0.676, 21.794], [2.808, 10.063, 22.083], [4.558, 8.651, 21.602], [4.556, 3.642, 19.352], [9.811, 6.247, 23.608], [2.808, 3.44, 23.555], [8.058, 5.924, 21.798], [9.808, 8.686, 23.556], [4.556, 3.4, 21.598], [6.304, 3.439, 23.554], [6.307, 8.689, 23.559], [2.809, 1.0, 23.608], [8.961, 3.882, 17.441], [2.876, 4.743, 19.928], [4.813, 1.724, 19.111], [2.808, 4.812, 22.083], [9.808, 10.061, 22.086], [6.595, 0.51, 17.316], [7.594, 2.323, 18.977], [9.809, 3.438, 23.553], [6.307, 0.999, 23.613], [1.058, 3.401, 21.598], [6.51, 9.772, 19.954], [0.804, 1.225, 15.861], [2.809, 6.249, 23.611], [-0.289, 7.435, 19.447], [8.057, 8.651, 21.602], [4.56, 0.675, 21.794], [4.663, 1.263, 14.152], [7.988, 6.148, 18.516], [4.557, 5.926, 21.795], [3.53, 3.255, 17.523], [6.308, 10.062, 22.088], [8.375, 2.973, 15.133], [1.06, 7.396, 23.182], [4.568, 1.012, 17.312], [9.94, 4.768, 19.983], [4.12, 8.336, 15.964], [8.057, 0.675, 21.799], [10.242, 7.835, 12.381], [4.559, 2.147, 23.182], [4.22, 6.35, 16.904], [8.058, 2.147, 23.183], [4.557, 7.397, 23.184], [6.306, 6.25, 23.608], [7.66, 5.67, 15.74], [7.353, 2.543, 16.801], [3.378, 7.451, 14.374], [9.809, 0.999, 23.609], [1.059, 2.148, 23.182], [8.123, 8.163, 14.33], [9.615, 10.005, 19.932], [0.99, 9.061, 19.455], [6.306, 4.812, 22.083], [6.898, 0.343, 14.58], [9.809, 4.812, 22.083], [6.206, 4.152, 17.616], [6.223, 4.639, 20.032], [5.917, 7.391, 18.964], [8.064, 7.891, 19.491], [1.061, 5.926, 21.792], [6.332, 6.141, 17.255], [2.804, 8.69, 23.554], [8.057, 3.401, 21.6], [1.143, 5.814, 19.41], [10.135, 8.158, 14.488], [0.353, 2.482, 13.564], [9.121, 1.056, 17.396], [6.058, 8.028, 16.052], [8.101, 8.996, 17.861], [9.51, 9.784, 15.657], [7.911, 1.734, 13.457], [3.37, 4.857, 14.551], [9.603, 4.772, 15.752], [2.444, 7.489, 19.32], [1.383, 5.457, 17.559], [2.864, 2.053, 14.5], [-0.048, 6.612, 15.621], [4.129, 9.447, 17.785], [0.786, 9.863, 17.647], [1.266, 9.246, 12.035], [7.473, 9.471, 15.897], [2.84, 4.768, 16.429], [3.228, 5.79, 12.095], [5.457, 2.203, 15.859], [9.234, 7.69, 10.693], [3.665, 3.251, 11.841], [7.456, 6.253, 13.69]]}, "run_times": ["melt and quench of 2 cells with the learned potential PET-MAD, 64 runs (167 atoms): 2,305 to 6,877 s each on 4 vCPUs (AMD EPYC, Intel Xeon).", "r²SCAN relaxation, 128 runs (167 atoms): 154 to 1,148 s each on 16 vCPUs (AMD EPYC, Intel Xeon).", "HSE06 single point, 4 runs (167 atoms): 559 to 958 s each on 16 vCPUs (AMD EPYC, Intel Xeon)."]}